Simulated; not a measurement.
{"material": "Ca2Pt2In", "space_group": "C2/c (15)", "method": "Plane-wave PAW DFT in our DFT code, on a perfect, fully ordered crystal, which may really be disordered, or stable only at another pressure or temperature. The main method, r²SCAN, relaxed it at 0 K within its space group, and searched its primitive cell for a lower electronic or magnetic state. Its Fermi surface is in r²SCAN, PBEsol, LAK (the meta-GGA of Lebeda, Aschebrock and Kümmel), HSE06 and r²SCAN with spin–orbit coupling, all from that structure and any moments, with no further search. Spin–orbit coupling is left out unless it's named. The interpolated bands were cut into sheets at a row of energies, for a thermal mean at 295 K, and Chambers's formula was summed over the electrons' semiclassical orbits on them, without magnetic breakdown. Except in any section on phonons, the scattering isn't calculated. Every state is assumed to have either the same mean free path λ or the same relaxation time, whose size then cancels from the weak-field Hall coefficient. In r²SCAN with spin–orbit coupling the sheets are the program's coarser ones, since the run with the usual ones failed. The Hall tensors for assumed scattering in r²SCAN with spin–orbit coupling, at 295 K, and any bands' parts of them, come instead from further runs, in which our own code summed the weak-field limit of Chambers's formula over the sheets' triangles, with no orbits. Those sheets were cut at the usual accuracy, though in r²SCAN with spin–orbit coupling without the program's optional refinement.", "definitions": "The Hall tensor R is that of E = (R B) × J, and is negative for electrons. Its mean is a third of its trace. The Hall density is 1/|eR|, from that mean, and counts the carriers only for a single round pocket. ρλ is the resistivity times an equal path, and its mean is that of the mean conductivity. The Hall mobility is the size of the mean R over the mean resistivity, so in an anisotropic metal it mixes directions. It's left out where the anisotropy is extreme, or puts it above the mobility for every choice of axes. The ballistic conductance is per area of the named plane. x lies along a, y in the plane of a and b, and z at right angles to both.", "tests": "Our tests, as shares of a Hall tensor's largest component (or of 0.5e-10 m³/C, if that is more), for assumed scattering: in the main method, finer meshes and sheets moved about 4,000 metals' tensors at 0 K by a median 0.3%, about one in 100 by over 10%, and the worst by 56%. Our own sum over the triangles stands in for the orbits where the usual sheets failed, where ρλ differs over tenfold between directions, or where the tensors at 0 and 295 K lie very far apart. In PBEsol, VASP with BoltzTraP2 repeated 131 cells of up to 8 atoms within a median 2.5% for equal paths and 5% for equal times, though a tenth were over about 20% off, and the worst 73%. The finer settings moved the mean transverse magnetoresistance at 100 T nm by a median 0.3% of itself and up to 20%, where it's over 0.001%. HSE06's k-mesh is twice as coarse as the others', and neither it nor the phonons' meshes were tested.", "lab_check": "Our Hall coefficients missed their lab check, which was fixed beforehand for equal paths. In 15 nonmagnetic compounds at room temperature, two of them silicides and none an aluminide, the main method's differed from the measured ones by a median 59%, with one sign wrong, and 5 of 14 elements' signs were wrong too. For equal times the compounds' differed by 57%, with no sign wrong. With the phonons' own scattering they differed by 39%, with no sign wrong, in the 14 that gave a value. Most of the measurements are of films or were read off figures, and three doubtful ones were left out. Other studies of three of our worst misses, which we looked for only afterwards, differ from those used by up to tenfold and lie nearer to ours, so these figures may overstate our errors up to twofold.", "doubts": ["Some of these results are doubtful; see the notes after them."], "with_the_phonons'_scattering": "Its phonons weren't calculated, so its stability is unchecked too.", "Hall_coefficient_at_295_K_for_assumed_scattering_1e-10_m3_C": {"r²SCAN": {"equal_mean_free_paths": {"xx": -4.36, "xz": -2.26, "yy": 6.96, "zx": -2.9, "zz": 6.35, "mean": 2.98}, "equal_relaxation_times": {"xx": -7.83, "xz": -2.68, "yy": -1.11, "zx": -5.03, "zz": -2.52, "mean": -3.82}}, "PBEsol": {"equal_mean_free_paths": {"xx": -4.52, "xz": -2.03, "yy": 6.18, "zx": -2.78, "zz": 4.73, "mean": 2.13}, "equal_relaxation_times": {"xx": -7.13, "xz": -2.71, "yy": -1.52, "zx": -5.16, "zz": -2.31, "mean": -3.65}}, "LAK": {"equal_mean_free_paths": {"xx": -4.82, "xz": -2.67, "yy": 7.32, "zx": -3.25, "zz": 7.45, "mean": 3.31}, "equal_relaxation_times": {"xx": -8.69, "xz": -2.72, "yy": -0.833, "zx": -5.04, "zz": -2.51, "mean": -4.01}}, "HSE06": {"equal_mean_free_paths": {"xx": -3.65, "xz": -2.0, "yy": 6.64, "zx": -2.77, "zz": 9.16, "mean": 4.05}, "equal_relaxation_times": {"xx": -7.52, "xz": -2.1, "yy": -1.1, "zx": -4.47, "zz": -1.78, "mean": -3.47}}, "r²SCAN with spin–orbit coupling": {"equal_mean_free_paths": {"xx": -5.27, "xz": -0.949, "yy": 4.18, "zx": -0.831, "zz": 7.1, "mean": 2.0}, "equal_relaxation_times": {"xx": -9.96, "xz": -2.22, "yy": -8.55, "zx": -4.67, "zz": -7.55, "mean": -8.69}}}, "its_mean_for_equal_paths": {"sign": "All 5 methods with a value have it positive, though they share that assumption.", "range_across_methods_1e-10_m3_C": 2.05, "as_percent_of_their_mean_size": 71.0, "equal_times_give_the_opposite_sign_in": ["r²SCAN", "PBEsol", "LAK", "HSE06", "r²SCAN with spin–orbit coupling"]}, "by_band_in_r²SCAN_for_equal_paths": {"about": "The bands near the Fermi level, upwards in energy, but for those with next to no part. Two that a screw axis sticks together on a face of the zone count as one.", "bands": [{"percent_of_the_conductivity": 0.5, "part_of_the_mean_Hall_coefficient_1e-10_m3_C": 0.813}, {"percent_of_the_conductivity": 3.8, "part_of_the_mean_Hall_coefficient_1e-10_m3_C": 2.03}, {"percent_of_the_conductivity": 49.6, "part_of_the_mean_Hall_coefficient_1e-10_m3_C": 7.98}, {"percent_of_the_conductivity": 46.1, "part_of_the_mean_Hall_coefficient_1e-10_m3_C": -7.85}]}, "magnetoresistance": {"about": "The rise of the resistivity in a field, in % and to no finer than 0.001, for equal paths. It depends only on the field times the path. A mean is over fields and currents along x, y and z. These values have no lab check.", "transverse_mean": {"r²SCAN": {"100 T nm": 3.1, "1000 T nm": 58.0}, "PBEsol": {"100 T nm": 3.0, "1000 T nm": 57.0}, "LAK": {"100 T nm": 3.1, "1000 T nm": 60.0}, "HSE06": {"100 T nm": 3.1, "1000 T nm": 60.0}, "r²SCAN with spin–orbit coupling": {"100 T nm": 2.5, "1000 T nm": 54.0}}, "longitudinal_mean": {"r²SCAN": {"100 T nm": 1.5, "1000 T nm": 29.0}, "PBEsol": {"100 T nm": 1.4, "1000 T nm": 29.0}, "LAK": {"100 T nm": 1.5, "1000 T nm": 29.0}, "HSE06": {"100 T nm": 1.5, "1000 T nm": 29.0}, "r²SCAN with spin–orbit coupling": {"100 T nm": 1.2, "1000 T nm": 28.0}}, "in_r²SCAN_at_100_T_nm": {"field along x": {"current along x": 1.7, "current along y": 2.1, "current along z": 2.5}, "field along y": {"current along x": 4.4, "current along y": 1.4, "current along z": 4.0}, "field along z": {"current along x": 3.2, "current along y": 2.2, "current along z": 1.3}}}, "Fermi_surface": {"r²SCAN": {"rho_lambda_1e-16_ohm_m2": {"xx": 34.8, "xz": 0.334, "yy": 38.5, "zx": 0.334, "zz": 25.9, "mean": 32.2}, "mean_speed_1e5_m_s": 5.24, "ballistic_conductance_1e15_S_m2": {"(001)": 0.263, "(100)": 0.223, "(010)": 0.213, "(110)": 0.21, "(101)": 0.262, "(011)": 0.228, "(111)": 0.228}}, "PBEsol": {"rho_lambda_1e-16_ohm_m2": {"xx": 33.4, "xz": 0.00781, "yy": 36.9, "zx": 0.00781, "zz": 24.3, "mean": 30.6}, "mean_speed_1e5_m_s": 4.95, "ballistic_conductance_1e15_S_m2": {"(001)": 0.28, "(100)": 0.235, "(010)": 0.224, "(110)": 0.22, "(101)": 0.278, "(011)": 0.24, "(111)": 0.241}}, "LAK": {"rho_lambda_1e-16_ohm_m2": {"xx": 36.9, "xz": 0.918, "yy": 39.9, "zx": 0.918, "zz": 26.8, "mean": 33.5}, "mean_speed_1e5_m_s": 5.29, "ballistic_conductance_1e15_S_m2": {"(001)": 0.253, "(100)": 0.21, "(010)": 0.204, "(110)": 0.202, "(101)": 0.249, "(011)": 0.22, "(111)": 0.218}}, "HSE06": {"rho_lambda_1e-16_ohm_m2": {"xx": 38.7, "xz": 0.631, "yy": 38.9, "zx": 0.631, "zz": 25.1, "mean": 32.8}, "mean_speed_1e5_m_s": 6.21, "ballistic_conductance_1e15_S_m2": {"(001)": 0.268, "(100)": 0.209, "(010)": 0.207, "(110)": 0.205, "(101)": 0.259, "(011)": 0.227, "(111)": 0.226}}, "r²SCAN with spin–orbit coupling": {"rho_lambda_1e-16_ohm_m2": {"xx": 39.2, "xz": 0.963, "yy": 40.1, "zx": 0.963, "zz": 30.8, "mean": 36.2}, "mean_speed_1e5_m_s": 4.63, "ballistic_conductance_1e15_S_m2": {"(001)": 0.226, "(100)": 0.197, "(010)": 0.2, "(110)": 0.194, "(101)": 0.223, "(011)": 0.204, "(111)": 0.202}}}, "at_0_K": {"Hall_coefficient_1e-10_m3_C": {"r²SCAN": {"equal_mean_free_paths": {"xx": -4.24, "xz": -2.45, "yy": 9.69, "zx": -3.28, "zz": 5.16, "mean": 3.54}, "equal_relaxation_times": {"xx": -8.18, "xz": -2.93, "yy": -0.133, "zx": -5.59, "zz": -2.27, "mean": -3.53}}}, "largest_change_of_a_component_with_finer_meshes_and_sheets_in_r²SCAN": {"equal_mean_free_paths": {"1e-10_m3_C": 0.013, "percent_of_the_largest_component": 0.1}, "equal_relaxation_times": {"1e-10_m3_C": 0.016, "percent_of_the_largest_component": 0.2}}}, "copper_calculated_likewise": {"Hall_coefficient_at_295_K_1e-10_m3_C": {"with_the_phonons'_scattering": {"r²SCAN": -0.399, "PBEsol": -0.389, "RPBE": -0.477}, "equal_mean_free_paths": {"r²SCAN": -0.357, "PBEsol": -0.358, "LAK": -0.35, "HSE06": -0.375}, "equal_relaxation_times": {"r²SCAN": -0.452, "PBEsol": -0.453, "LAK": -0.444, "HSE06": -0.472}}, "transverse_magnetoresistance_at_100_T_nm_percent": {"r²SCAN": 0.027, "PBEsol": 0.027, "LAK": 0.027, "HSE06": 0.028}}, "structure_in_r²SCAN": {"conventional_cell": {"lengths_A": [10.1061, 5.6863, 8.1425], "angles_deg": [90.0, 104.55, 90.0]}, "primitive_vectors_A": [[5.053, -2.8431, 0.0], [5.053, 2.8431, 0.0], [-2.0457, 0.0, 7.8813]], "fractional_sites": [["Ca", 0.0002, 0.2973, 0.149], ["Ca", 0.7027, 0.9998, 0.351], ["Ca", 0.9998, 0.7027, 0.851], ["Ca", 0.2973, 0.0002, 0.649], ["Pt", 0.7759, 0.497, 0.5031], ["Pt", 0.503, 0.2241, 0.9969], ["Pt", 0.2241, 0.503, 0.4969], ["Pt", 0.497, 0.7759, 0.0031], ["In", 0.3489, 0.6511, 0.25], ["In", 0.6511, 0.3489, 0.75]]}, "notes_on_the_results": {"doubts": ["The mean Hall coefficient's sign depends on the scattering: r²SCAN's for equal paths is the opposite of that for equal times, and so may be wrong.", "In r²SCAN its bands' parts of the mean Hall coefficient for equal paths nearly cancel, so unequal scattering could change even its sign."]}, "run_times": ["r²SCAN relaxation of the crystal, with a search for lower electronic states, in our DFT code (10 atoms): 768 s on 32 vCPUs (Intel Xeon).", "r²SCAN Fermi sheets at 295 K, with their orbits in a magnetic field, in our DFT code (10 atoms): 631 s on 16 vCPUs (Intel Xeon).", "r²SCAN Fermi sheets at 0 K, with their orbits in a magnetic field, in our DFT code, 2 runs (10 atoms): 52 to 322 s each on 16 vCPUs (AMD EPYC, Intel Xeon).", "PBEsol Fermi sheets at 295 K, with their orbits in a magnetic field, in our DFT code (10 atoms): 315 s on 16 vCPUs (Intel Xeon).", "LAK Fermi sheets at 295 K, with their orbits in a magnetic field, in our DFT code (10 atoms): 159 s on 16 vCPUs (AMD EPYC).", "HSE06 Fermi sheets at 295 K, with their orbits in a magnetic field, in our DFT code (10 atoms): 321 s on 16 vCPUs (Intel Xeon).", "r²SCAN with spin–orbit coupling Fermi sheets at 295 K, with their orbits in a magnetic field, in our DFT code, in which at least one calculation stopped for want of memory: 296 s on 16 vCPUs (AMD EPYC).", "r²SCAN with spin–orbit coupling Fermi sheets at 295 K, with their orbits in a magnetic field, in our DFT code (10 atoms): 317 s on 16 vCPUs (Intel Xeon).", "r²SCAN with spin–orbit coupling Fermi sheets at 295 K, for the sum over their triangles, in our DFT code (10 atoms): 213 s on 16 vCPUs (AMD EPYC)."]}